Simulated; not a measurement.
{"formula": "Sc6WO12", "space_group": "R-3", "property": "point defect", "of": {"defect": "C on O's site", "site": ["O", "18f", 0.0243, 0.1848, 0.8796]}, "method": {"name": "r²SCAN supercell at one k-point, searched from several starting structures in PBEsol, relaxed in VASP, given its energies by single points in our DFT code, corrected for its size, and set against HSE06's band edges", "program": "VASP 6.6.1 for the supercells' structures, with our DFT code for their energies, our DFT code for the band edges and the permittivity, and pydefect 0.10.1 for the correction", "known_error": "Twenty-four acceptors' levels were 0.26 eV from measured ones on average, and mostly too deep; formation energies were 0.5 eV off for Schottky and Frenkel pairs, nearly all in halides, and a like calculation of neutral oxygen vacancies was 0.8 eV off. All those tests but the oxygen vacancies' had VASP's energies for the supercells, and not our DFT code's. The cells weren't relaxed again in our DFT code, which would usually change the energies only slightly. A capture's relaxation and emission peak are more sensitive to that."}, "notes": ["No charge more positive than +4 was calculated, though it may reach one, so a level may be missing, and the formation energy too high. Only the nearest neighbours are listed, so longer bonds may be left out. In such a compound of W, HSE06's gap may be too wide as well as too narrow, and the levels' depths err with it. The edges' error also passes into the formation energies of charged states, and of those with a shallow or localised carrier.", "The remaining notes are on the crystal's structure and ground state.", "In a wide-gap oxide of Ti, V, Nb, Ta, Mo or W, the gap in r²SCAN is typically 0 to 15% below the measured edge of absorption, by our tests."], "structure": {"cell": {"a": 9.242, "c": 8.728}, "sites": [["Sc", "18f", 0.0331, 0.2498, 0.639], ["W", "3a", 0, 0, 0], ["O", "18f", 0.0243, 0.1848, 0.8796], ["O", "18f", 0.0242, 0.2169, 0.3945]], "relaxed_in": "r²SCAN", "starting_structure": "a calculated one from the Materials Cloud three-dimensional crystals database, as copied in the data set Massive Atomic Diversity"}, "values": {"host_band_gap_eV": 4.66, "stable_charges": [4, 0, -2], "further_charges_may_be_stable": true, "transition_levels": [{"charges": "+4/0", "above_valence_band_eV": 2.81, "below_conduction_band_eV": 1.85}, {"charges": "0/-2", "above_valence_band_eV": 2.96, "below_conduction_band_eV": 1.7}], "formation_energy_with_fermi_level_at_valence_band_top_eV": {"+4": -6.79, "+3": -3.73, "+2": null, "+1": 1.89, "0": 4.45, "-1": 8.02, "-2": 10.37}, "formation_energy_with_fermi_level_in_mid_gap_eV": null, "growth_for_these_energies": {"favours_the_defect": "most", "chemical_potentials_from_elements_at_0_K_eV": {"C": 0.0, "O": -3.14}, "in_equilibrium_with": ["elemental C", "solid Sc₂O₃ from the Materials Project", "solid WC from the Materials Project"]}}, "ground_state": {"method": "r²SCAN", "program": "our DFT code", "energy_above_hull_meV_per_atom": 0, "magnetic_order": "none"}, "notes_on_the_results": {"notes": ["Charges from +4 to −2 were calculated, in a supercell of 114 atoms whose images lie 11.1 Å apart. There, at one mean-value k-point, away from Γ, VASP relaxed 21 defect structures with PBEsol, and then, with r²SCAN, the best at each charge that the defect held. A relaxation stops, often at its first step in the second functional, once it is predicted to gain under 4 meV more in the first or 8 meV in the second, and that gain is counted. One that runs out of steps may have up to 50 meV left. The size correction (after Kumagai and Oba) uses a static permittivity of 23 to 34 by axis. Of two sites it is on the one that is lowest at a charge of −2, by 2.58 eV in PBEsol. Its other charges were started only there, and on another site its levels may differ.", "Aligned by the mean electrostatic potential, HSE06's valence-band top lies 0.67 eV below r²SCAN's, and its conduction-band bottom 0.47 eV above r²SCAN's, whose gap is 3.52 eV with the supercell's settings. These values leave out spin–orbit coupling, which narrows the ground state's gap by 0.07 eV. Unless it is said below, a deep level stays put while those edges move, so its depth changes by that edge's shift.", "The formation energies and levels are from single points in our DFT code with r²SCAN, at the same k-point, on the structures that VASP relaxed: the perfect cell's and the defect's at charges of +4, +3, +2, +1, 0, −1 and −2. The elements' energies are our DFT code's too, as the chemical potentials are. The structures, the spins, the orbitals that decide which states count and the relaxation that follows a capture are VASP's. So are r²SCAN's own gap and band edges above, and the energy by which the perfect crystal traps a carrier, which therefore compares only roughly with the energies here.", "The level (+4/0) takes more than one electron at once, but a charge between may be stable, so a negative U isn't shown. The level (0/−2) takes more than one electron at once (negative U), and there the charge −1 lies 0.61 eV higher.", "At a charge of −2, it has 1 W at 1.78 Å and 2 Sc at 2.20 to 2.27 Å, where O had 1 W at 1.92 Å and 2 Sc at 2.18 to 2.21 Å. At a charge of 0, it has 1 O at 1.35 Å, 1 W at 1.86 Å and 1 Sc at 2.33 Å, where O had 1 W at 1.92 Å and 2 Sc at 2.18 to 2.21 Å (of which 1 Sc is now 2.58 Å away), and lies 0.6 Å off the site, and one O atom has moved 1.0 Å towards the defect's site. At a charge of +4, it has 2 O at 1.30 Å, where O had 1 W at 1.92 Å and 2 Sc at 2.18 to 2.21 Å (of which 2 Sc are now 2.45 to 3.27 Å away and 1 W is now 2.20 Å away), and lies 1.0 Å off the site, and one O atom has moved 1.9 Å towards the defect's site.", "At a charge of +2 it or the atoms near it can rearrange, but the best such structure that was found didn't come out stable: it has 2 O at 1.41 Å, 1 W at 2.08 Å and 1 Sc at 2.23 Å, where O had 1 W at 1.92 Å and 2 Sc at 2.18 to 2.21 Å (of which 1 Sc is now 3.28 Å away), and lies 1.1 Å off the site, and 2 O atoms have moved 0.8 to 1.0 Å towards the defect's site.", "O₂ is taken as no richer than at 1000 K and 1 bar, and all else is at 0 K. With the Fermi level near enough to the valence-band top its energy is below zero, so it would form until it had pushed the Fermi level back.", "With two or more holes, this defect may have a lower structure than the search found, since the atoms around it can then bond or move in more ways than were tried. So the values that this is likeliest to change aren't given, and the others are for the structures that were found."]}, "run_times": {"this_property": ["Our DFT code, HSE06 single point with band energies (19 atoms, 3×3×3 k-mesh, bands at 6 k-points): 71 s on 16 vCPUs (AMD EPYC).", "Our DFT code, r²SCAN single point with band energies (19 atoms, 100 k-points, bands at 4 k-points): 12 s on 4 vCPUs (AMD EPYC).", "Our DFT code, r²SCAN DFPT Γ-point phonons, permittivity and Born charges with their ground state (19 atoms, 54 k-points, further k-points of its own for the field's response): 31 s on 16 vCPUs (AMD EPYC).", "pydefect, finite-size charge corrections, 26 runs: 2 to 3 s each on 4 vCPUs, summing to 62 s.", "Our DFT code, r²SCAN single point, 8 runs (114 atoms, 1 k-point): from 44 s (charged cell) to 1.7 min (spin-polarised, charged cell) on 4 vCPUs (Intel Xeon), summing to 9.1 min.", "Its runs, timed or not, include those on the perfect crystal, and any on an element, but not those behind its hull of competing phases."]}}